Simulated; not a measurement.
{"material": "amorphous SiO₂/largely crystalline HfO₂ with an oxide layer of Pb", "family": "dipole layers between amorphous silica and largely crystalline hafnia", "design": {"dopant": "Pb", "codopant": null, "share": 50}, "added_cations_1e14_per_cm2": {"Pb": 7.26}, "method": "Learned potentials made this structure. NEP89 quenched the two films, and PET-MAD relaxed them, and then, with every mass set to 25 u, melted the middle of the stack at 5000 K, held it at 3200 K for 4.5 ps, cooled it to 1400 K in 9 ps and then to 100 K, and relaxed it. r²SCAN at 500 eV (PAW, Γ point, dipole correction) then relaxed it for up to 12 steps, towards 0.12 eV/Å. Atoms tagged 0 stayed where the potentials put them, and those tagged 2 moved as one body. The undoped stacks' and crystalline oxides' values were calculated beforehand in the DFT code, with the same PAW files. A threshold shift is the vacuum step of a blank, which is the same stack with a layer of HfO₂, less this stack's.", "check_against_measurements": "This method missed its check: for six elements, differences between mean shifts were 0.32 V off, where 0.25 was allowed and predicting no change gives 0.44. That supports a large change's direction, and not its size. The other quantities are unchecked. No measured shift was compared for Pb.", "limits": "There is no silicon channel, gate metal or fixed charge, and the layer was put at the interface by hand. The potentials have no explicit long-range electrostatics. PET-MAD's energies favour large dipoles more than r²SCAN's do, so it probably exaggerates differences between layers. The slab's free faces can set its gap. The melt's height is fixed by an assumed volume for each oxide, which the added thickness mostly repeats.", "note": "This is one small glass. Its step scatters from glass to glass by 0.6 to 1.2 V, depending on the layer, so only the mean of many is a prediction. A state's shares are as the DFT code divides it among the atoms, and another division would give other shares.", "zero_of_the_shifts": "The blank only adds HfO₂ to HfO₂, which should shift nothing, yet its vacuum step lies 0.26 ± 0.05 V from that of the stack with no layer, for an unknown cause. So the zero of these shifts is unsure by about that much, and those from the blank were mostly more negative than the measured ones.", "threshold_shift_of_all_cells_V": {"mean": -0.876, "standard_error": 0.071, "cells": 128, "mean_from_the_stack_with_no_layer": -0.611}, "r2SCAN": {"vacuum_step_hafnia_less_silica_eV": -0.544, "slab_gap_eV": 3.02, "highest_filled_state_shares": {"O": 0.77, "Si": 0.0, "Hf": 0.03, "Pb": 0.21}, "lowest_empty_state_shares": {"O": 0.32, "Si": 0.02, "Hf": 0.01, "Pb": 0.65}, "threshold_shift_V": -0.917, "largest_force_left_eV_per_angstrom": 0.08, "dopants": {"Pb": {"effective_coordination_number": 3.18, "oxygen_bond_angstrom": 2.297, "share_of_its_oxygens_on_Si": 0.24, "share_of_its_oxygens_on_Hf": 0.71}}, "Si_O_Si_bridges": 46, "oxygens_on_one_Si": 4, "O_O_bonds": 0}, "structure_from_the_learned_potentials": {"cell_angstrom": [10.5, 10.5, 30.0], "elements": "O Si O O O O O O O O O O O Si Si Si O O Si Si O O O O Si Si O Si Si O Si O Si O O O O Si O Si Si O O O Si O O O O O Si O O O O O O O Si O Si O Si O O Si Si Si Si O O O Hf O O Hf Hf O O O O O O O O O O O O Hf O O O Hf O Hf O O O O O O Hf O Hf O O Hf Hf Hf O O Hf O O O Hf Hf O O O O Hf O Hf Hf O Hf O Hf O Hf O O Hf Hf O O O Hf O O O Hf O O O O Pb O O Pb Pb Pb Pb Pb O O Pb Pb", "tags": "0110011100010000110011011111000110010011100000101001011000011110001100111112112222211121222111121121222111221121222211221121212211222112221112121111111111111111", "positions_angstrom": [[9.02, 7.674, 6.236], [9.255, 8.495, 12.205], [3.534, 5.604, 10.461], [6.569, 7.898, 8.845], [5.704, 0.952, 7.887], [2.924, 8.678, 12.412], [9.774, 7.04, 12.762], [2.747, 1.606, 10.002], [7.184, 9.766, 6.298], [5.627, 4.313, 5.669], [6.888, 3.154, 7.554], [0.748, 2.522, 11.321], [9.786, 10.264, 6.195], [10.114, 6.482, 6.574], [3.222, 9.884, 6.516], [6.782, 3.162, 5.926], [8.452, 9.366, 13.28], [1.831, 6.76, 13.661], [4.653, 4.762, 6.935], [9.652, 3.538, 6.21], [5.925, 6.249, 10.657], [1.305, 6.928, 11.033], [3.261, 10.345, 8.068], [6.054, 2.419, 9.901], [3.313, 7.506, 13.483], [2.124, 6.108, 9.866], [1.89, 9.65, 10.134], [0.748, 6.406, 12.502], [9.175, 4.836, 8.832], [6.327, 1.685, 5.435], [5.993, 0.391, 6.363], [6.829, 10.28, 10.133], [1.768, 9.556, 11.73], [0.166, 2.249, 6.068], [3.303, 5.57, 6.511], [0.59, 4.81, 12.356], [5.41, 5.811, 7.901], [2.508, 6.942, 6.928], [5.494, 1.372, 12.058], [4.834, 2.74, 12.687], [7.632, 8.974, 9.531], [2.224, 7.022, 8.52], [3.272, 8.268, 6.435], [9.987, 6.098, 8.166], [8.67, 9.215, 6.726], [1.891, 0.118, 5.894], [8.486, 8.334, 10.783], [4.352, 3.371, 7.772], [8.071, 1.615, 11.561], [10.084, 5.055, 5.763], [0.534, 0.724, 6.598], [9.475, 4.268, 10.318], [1.067, 7.062, 6.216], [2.006, 0.536, 12.353], [5.336, 4.153, 12.047], [8.748, 9.251, 8.348], [8.274, 3.358, 5.354], [9.363, 3.619, 7.793], [5.638, 2.512, 8.36], [3.239, 2.806, 12.349], [6.669, 1.24, 10.89], [0.193, 9.314, 12.066], [0.427, 4.054, 10.931], [4.597, 10.316, 5.795], [0.81, 0.624, 8.227], [6.348, 6.304, 9.101], [2.235, 1.89, 11.525], [4.761, 5.57, 11.51], [2.168, 0.381, 9.117], [7.698, 5.417, 9.096], [6.702, 5.318, 15.339], [1.381, 4.656, 9.75], [0.198, 7.426, 19.237], [5.892, 6.153, 18.541], [7.22, 9.165, 20.874], [1.937, 0.772, 24.213], [1.974, 9.765, 20.46], [0.182, 6.108, 20.825], [3.686, 7.171, 24.645], [3.686, 9.978, 24.586], [7.185, 9.98, 24.593], [7.188, 1.921, 24.644], [3.687, 4.728, 24.591], [0.129, 1.981, 17.399], [5.654, 8.969, 18.785], [3.636, 5.987, 20.507], [8.927, 4.775, 22.637], [0.043, 7.385, 16.965], [8.936, 7.496, 22.83], [8.936, 0.774, 24.216], [5.435, 10.023, 22.632], [7.556, 7.863, 16.823], [3.39, 0.532, 19.876], [5.277, 9.96, 20.383], [0.122, 8.736, 20.987], [1.937, 6.022, 24.218], [1.19, 4.665, 16.212], [8.937, 6.349, 18.862], [8.926, 10.023, 22.632], [8.551, 1.268, 19.521], [7.185, 4.73, 24.599], [5.436, 4.774, 22.636], [5.438, 0.773, 24.217], [5.757, 1.324, 19.67], [5.449, 5.275, 20.492], [1.651, 8.76, 18.829], [3.687, 1.919, 24.643], [0.188, 3.359, 23.118], [10.435, 2.346, 19.343], [1.944, 4.916, 20.463], [1.934, 4.77, 22.635], [7.208, 3.714, 20.893], [3.689, 8.608, 23.115], [1.938, 2.244, 22.826], [5.437, 7.496, 22.832], [1.934, 10.019, 22.63], [1.738, 2.844, 16.704], [8.881, 5.112, 20.556], [0.185, 9.978, 24.583], [0.188, 7.171, 24.643], [3.707, 8.816, 21.045], [9.06, 8.936, 18.877], [0.187, 8.608, 23.114], [0.424, 0.68, 20.34], [7.187, 3.364, 23.12], [9.063, 10.096, 20.52], [7.188, 7.172, 24.646], [3.688, 3.359, 23.117], [0.122, 3.587, 20.983], [7.138, 2.694, 19.038], [0.189, 1.919, 24.642], [8.936, 6.025, 24.221], [5.439, 2.246, 22.832], [5.319, 3.787, 19.081], [7.145, 7.655, 18.888], [5.438, 6.024, 24.221], [8.937, 2.247, 22.829], [0.186, 4.729, 24.589], [4.359, 6.459, 12.787], [3.858, 2.367, 19.348], [3.583, 3.468, 21.018], [1.937, 7.493, 22.828], [7.186, 6.376, 20.71], [7.186, 8.613, 23.118], [6.819, 3.004, 17.058], [2.112, 1.714, 15.164], [1.897, 3.208, 19.022], [3.667, 2.295, 17.314], [9.324, 9.218, 16.613], [1.491, 5.924, 18.739], [4.016, 7.969, 14.823], [5.119, 4.786, 16.927], [2.206, 6.678, 16.736], [9.412, 5.372, 16.812], [9.42, 0.954, 13.095], [7.309, 3.274, 14.925], [5.133, 2.71, 14.283], [8.959, 3.786, 18.933], [6.472, 7.499, 14.806], [4.049, 0.888, 15.496]]}, "structure_after_r2SCAN": {"cell_angstrom": [10.5, 10.5, 30.0], "elements": "O Si O O O O O O O O O O O Si Si Si O O Si Si O O O O Si Si O Si Si O Si O Si O O O O Si O Si Si O O O Si O O O O O Si O O O O O O O Si O Si O Si O O Si Si Si Si O O O Hf O O Hf Hf O O O O O O O O O O O O Hf O O O Hf O Hf O O O O O O Hf O Hf O O Hf Hf Hf O O Hf O O O Hf Hf O O O O Hf O Hf Hf O Hf O Hf O Hf O O Hf Hf O O O Hf O O O Hf O O O O Pb O O Pb Pb Pb Pb Pb O O Pb Pb", "tags": "0110011100010000110011011111000110010011100000101001011000011110001100111112112222211121222111121121222111221121222211221121212211222112221112121111111111111111", "positions_angstrom": [[9.02, 7.674, 6.236], [9.229, 8.589, 12.211], [3.518, 5.543, 10.383], [6.569, 7.898, 8.845], [5.704, 0.952, 7.887], [2.848, 8.71, 12.498], [9.707, 7.102, 12.711], [2.71, 1.64, 9.963], [7.184, 9.766, 6.298], [5.627, 4.313, 5.669], [6.888, 3.154, 7.554], [0.672, 2.506, 11.289], [9.786, 10.264, 6.195], [10.114, 6.482, 6.574], [3.222, 9.884, 6.516], [6.782, 3.162, 5.926], [8.436, 9.46, 13.289], [1.699, 6.752, 13.653], [4.653, 4.762, 6.935], [9.652, 3.538, 6.21], [5.888, 6.257, 10.646], [1.296, 6.912, 11.028], [3.261, 10.345, 8.068], [6.027, 2.436, 9.9], [3.174, 7.456, 13.487], [2.097, 6.088, 9.857], [1.916, 9.675, 10.165], [0.649, 6.412, 12.47], [9.175, 4.836, 8.832], [6.327, 1.685, 5.435], [5.993, 0.391, 6.363], [6.787, 10.305, 10.124], [1.747, 9.607, 11.76], [0.166, 2.249, 6.068], [3.303, 5.57, 6.511], [0.485, 4.817, 12.338], [5.41, 5.811, 7.901], [2.508, 6.942, 6.928], [5.417, 1.416, 12.05], [4.72, 2.779, 12.646], [7.611, 9.004, 9.53], [2.224, 7.022, 8.52], [3.272, 8.268, 6.435], [9.987, 6.098, 8.166], [8.67, 9.215, 6.726], [1.891, 0.118, 5.894], [8.466, 8.406, 10.789], [4.352, 3.371, 7.772], [8.012, 1.635, 11.585], [10.084, 5.055, 5.763], [0.534, 0.724, 6.598], [9.418, 4.24, 10.311], [1.067, 7.062, 6.216], [2.046, 0.593, 12.354], [5.308, 4.175, 12.046], [8.748, 9.251, 8.348], [8.274, 3.358, 5.354], [9.363, 3.619, 7.793], [5.638, 2.512, 8.36], [3.15, 2.924, 12.224], [6.622, 1.261, 10.906], [0.174, 9.389, 12.066], [0.365, 4.044, 10.924], [4.597, 10.316, 5.795], [0.81, 0.624, 8.227], [6.348, 6.304, 9.101], [2.175, 1.928, 11.473], [4.709, 5.567, 11.472], [2.168, 0.381, 9.117], [7.698, 5.417, 9.096], [6.243, 5.509, 15.356], [1.321, 4.651, 9.743], [-0.824, 7.877, 19.113], [4.878, 6.586, 18.352], [6.207, 9.603, 20.727], [0.905, 1.221, 24.061], [0.97, 10.214, 20.303], [-0.834, 6.551, 20.689], [2.654, 7.62, 24.492], [2.654, 10.427, 24.433], [6.153, 10.429, 24.441], [6.156, 2.37, 24.491], [2.655, 5.178, 24.438], [-0.886, 2.575, 17.156], [4.669, 9.426, 18.619], [2.599, 6.413, 20.311], [7.895, 5.224, 22.485], [-0.88, 7.861, 16.819], [7.904, 7.945, 22.677], [7.904, 1.223, 24.063], [4.403, 10.472, 22.48], [6.65, 8.28, 16.676], [2.379, 0.947, 19.654], [4.262, 10.382, 20.234], [-0.892, 9.186, 20.838], [0.905, 6.472, 24.065], [0.485, 5.164, 16.016], [7.932, 6.798, 18.725], [7.894, 10.473, 22.479], [7.561, 1.7, 19.381], [6.152, 5.18, 24.446], [4.404, 5.224, 22.484], [4.406, 1.222, 24.065], [4.732, 1.768, 19.624], [4.417, 5.697, 20.32], [0.68, 9.151, 18.696], [2.654, 2.368, 24.491], [-0.845, 3.808, 22.965], [9.43, 2.802, 19.149], [0.918, 5.336, 20.309], [0.902, 5.22, 22.483], [6.173, 4.168, 20.774], [2.656, 9.058, 22.962], [0.905, 2.693, 22.674], [4.405, 7.945, 22.68], [0.902, 10.468, 22.478], [0.828, 3.322, 16.52], [7.85, 5.563, 20.417], [-0.848, 10.427, 24.431], [-0.844, 7.62, 24.491], [2.686, 9.262, 20.896], [8.065, 9.38, 18.728], [-0.845, 9.057, 22.961], [-0.576, 1.11, 20.096], [6.155, 3.813, 22.968], [8.052, 10.535, 20.37], [6.156, 7.621, 24.494], [2.655, 3.809, 22.965], [-0.888, 4.007, 20.814], [6.13, 3.088, 18.971], [-0.844, 2.368, 24.49], [7.903, 6.474, 24.068], [4.407, 2.695, 22.679], [4.326, 4.219, 18.898], [6.131, 8.078, 18.707], [4.406, 6.473, 24.069], [7.905, 2.697, 22.677], [-0.846, 5.178, 24.436], [4.203, 6.455, 12.711], [2.865, 2.802, 19.198], [2.564, 3.903, 20.856], [0.905, 7.942, 22.676], [6.146, 6.816, 20.541], [6.154, 9.062, 22.965], [5.87, 3.231, 16.993], [1.22, 2.19, 14.951], [0.905, 3.636, 18.841], [2.721, 2.729, 17.152], [8.383, 9.663, 16.471], [0.414, 6.316, 18.564], [3.871, 7.815, 14.862], [4.349, 5.184, 16.648], [1.353, 7.202, 16.741], [8.639, 5.758, 16.739], [9.305, 1.095, 13.227], [6.843, 3.39, 15.09], [4.787, 2.751, 14.254], [7.926, 4.227, 18.817], [6.151, 7.612, 14.587], [3.155, 1.309, 15.414]]}, "run_times": ["melt and quench of 2 cells with the learned potential PET-MAD, 64 runs (160 atoms): 1,930 to 5,071 s each on 4 vCPUs (AMD EPYC, Intel Xeon).", "r²SCAN relaxation, 128 runs (160 atoms): 90 to 915 s each on 16 vCPUs (AMD EPYC, Intel Xeon).", "HSE06 single point, 4 runs (160 atoms): 415 to 471 s each on 16 vCPUs (AMD EPYC)."]}